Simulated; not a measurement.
{"formula": "PdScF6", "space_group": "P-1", "property": "altermagnetism and spin splitting", "method": {"name": "r²SCAN", "program": "dft", "known_error": "Its classing of a given order agreed with a second analysis for all 137 antiferromagnets in our tests, so it is as sure as the calculated order and structure."}, "notes": ["These values belong to the calculated collinear order, which may well not be the real one, and another order would have others.", "In the calculated order, spins are opposed in all of the Pd–Pd pairs at 5.10 Å and in none at 5.22 Å. The real crystal's pattern can be another.", "The remaining notes are on the crystal's structure and ground state.", "r²SCAN can choose the wrong magnetic order, or give one to a crystal that really has none."], "caution": "The crystal's structure or ground state is in some doubt; see the notes after the results.", "values": {"is_altermagnet": false, "largest_spin_moment_within_a_sphere_μB": 0.63}, "structure": {"cell": {"a": 5.105, "b": 5.103, "c": 5.514, "alpha": 62.95, "beta": 89.72, "gamma": 61.48}, "sites": [["Pd", "1a", 0, 0, 0], ["Sc", "1f", 0.5, 0, 0.5], ["F", "2i", 0.1141, 0.1318, 0.2458], ["F", "2i", 0.2401, 0.1431, 0.7519], ["F", "2i", 0.3994, 0.4807, 0.2605]], "relaxed_in": "r²SCAN", "starting_structure": "a calculated one from the Alexandria database"}, "ground_state": {"method": "r²SCAN", "program": "dft", "energy_above_hull_meV_per_atom": 61, "magnetic_order": "antiferromagnetic"}, "notes_on_the_results": {"notes": ["It isn't an altermagnet, since a translation takes one spin's atoms to the other's, which makes the two spins' bands the same at every k-point. None of the orders that were searched is one.", "The remaining notes are on the crystal's structure and ground state.", "Without a U, the gap in r²SCAN of a compound with moments on an open d shell can be several times too narrow."]}}